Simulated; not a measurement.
{"series": "Ni adatoms on W(110), under strain", "what_changes": "the biaxial strain", "about": "These values are gathered from the members' own records, and the series may have further members that aren't given here. A pair of members is compared in the methods that have both. The methods disagree on it if two put it in opposite orders, each by more than any stated margin, and it's otherwise too close to tell if one is within that margin. Signs are counted likewise. A percentage is null where the mean size is within the margin. Agreement between methods doesn't show that they're right.", "quantities": [{"quantity": "barrier for hopping, in the easiest direction, in eV", "methods_and_checks": [{"for": ["3% of biaxial compression", "1.5% of biaxial compression", "1.5% of biaxial tension", "3% of biaxial tension"], "about": "Plane-wave PAW in the DFT code. Sites and paths were searched on a learned potential that was corrected to each member's first method, and were converged in every semilocal one, while any hybrid's values are single points. A barrier for hopping is the highest saddle on the lowest route that was found from the adatom's lowest site to a copy of it, less that site's energy. On flat faces, mostly of metals, r²SCAN+rVV10's barriers have a median error of 26% against 87 measurements, which misses our mark of 20%. No strained, capped, alloyed or partly covered metal was among them."}, {"for": ["no strain"], "about": "Plane-wave PAW in the DFT code. Sites and paths were searched on a learned potential that was corrected to each member's first method, and were converged in every semilocal one, while any hybrid's values are single points. A barrier for hopping is the highest saddle on the lowest route that was found from the adatom's lowest site to a copy of it, less that site's energy. On flat faces, mostly of metals, r²SCAN+rVV10's barriers have a median error of 26% against 87 measurements, which misses our mark of 20%."}], "members": [{"member": "3% of biaxial compression", "r²SCAN+rVV10": 0.516, "PBEsol": 0.512, "RPBE": 0.457}, {"member": "1.5% of biaxial compression", "r²SCAN+rVV10": 0.505, "PBEsol": 0.509, "RPBE": 0.449}, {"member": "no strain", "r²SCAN+rVV10": 0.491, "PBEsol": 0.505, "RPBE": 0.44}, {"member": "1.5% of biaxial tension", "r²SCAN+rVV10": 0.486, "PBEsol": 0.501, "RPBE": 0.431}, {"member": "3% of biaxial tension", "r²SCAN+rVV10": 0.484, "PBEsol": 0.5, "RPBE": 0.426}], "agreement": {"margin": 0.02, "all methods": {"on_each_member's_sign": {"agree": 5, "disagree": 0}, "on_each_pair's_order": {"agree": 0, "disagree": 0, "too_close_to_tell": 10}}, "PBEsol against r²SCAN+rVV10": {"on_each_member's_sign": {"agree": 5, "disagree": 0}, "on_each_pair's_order": {"agree": 0, "disagree": 0, "too_close_to_tell": 10}, "mean_difference": 0.009, "mean_absolute_difference_as_percent_of_the_mean_size": 2.1, "mean_absolute_difference_in_changes_between_members_as_percent_of_their_mean_size": null}, "RPBE against r²SCAN+rVV10": {"on_each_member's_sign": {"agree": 5, "disagree": 0}, "on_each_pair's_order": {"agree": 3, "disagree": 0, "too_close_to_tell": 7}, "mean_difference": -0.0558, "mean_absolute_difference_as_percent_of_the_mean_size": 11.2, "mean_absolute_difference_in_changes_between_members_as_percent_of_their_mean_size": null}}}, {"quantity": "adsorption energy, in eV", "methods_and_checks": ["Plane-wave PAW in the DFT code. Sites and paths were searched on a learned potential that was corrected to each member's first method, and were converged in every semilocal one, while any hybrid's values are single points. An adsorption energy is from the clean slab and the free atom, and is negative where the atom binds. Against 26 measured adsorption energies of metal atoms, nearly all on metals, r²SCAN+rVV10's median error is 26% (0.53 eV; always guessing the measured median gives 15%), and it binds too strongly in 21. That misses our mark of 10%."], "members": [{"member": "3% of biaxial compression", "r²SCAN+rVV10": -4.726, "PBEsol": -5.403, "RPBE": -4.323}, {"member": "1.5% of biaxial compression", "r²SCAN+rVV10": -4.763, "PBEsol": -5.433, "RPBE": -4.343}, {"member": "no strain", "r²SCAN+rVV10": -4.768, "PBEsol": -5.461, "RPBE": -4.354}, {"member": "1.5% of biaxial tension", "r²SCAN+rVV10": -4.785, "PBEsol": -5.485, "RPBE": -4.369}, {"member": "3% of biaxial tension", "r²SCAN+rVV10": -4.789, "PBEsol": -5.489, "RPBE": -4.364}], "agreement": {"margin": 0.02, "all methods": {"on_each_member's_sign": {"agree": 5, "disagree": 0}, "on_each_pair's_order": {"agree": 5, "disagree": 0, "too_close_to_tell": 5}}, "PBEsol against r²SCAN+rVV10": {"on_each_member's_sign": {"agree": 5, "disagree": 0}, "on_each_pair's_order": {"agree": 7, "disagree": 0, "too_close_to_tell": 3}, "mean_difference": -0.688, "mean_absolute_difference_as_percent_of_the_mean_size": 14.4, "mean_absolute_difference_in_changes_between_members_as_percent_of_their_mean_size": 56.1}, "RPBE against r²SCAN+rVV10": {"on_each_member's_sign": {"agree": 5, "disagree": 0}, "on_each_pair's_order": {"agree": 5, "disagree": 0, "too_close_to_tell": 5}, "mean_difference": 0.416, "mean_absolute_difference_as_percent_of_the_mean_size": 8.7, "mean_absolute_difference_in_changes_between_members_as_percent_of_their_mean_size": 33.8}}}]}